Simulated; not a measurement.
{"material": "amorphous SiO₂/largely crystalline HfO₂ with an oxide layer of 50% Nb and 50% Zr, at 10.9×10¹⁴ cations/cm²", "family": "thinner and thicker dipole layers between amorphous silica and largely crystalline hafnia", "design": {"dopant": "Zr", "codopant": "Nb", "share": 50, "cations": 12}, "added_cations_1e14_per_cm2": {"Nb": 5.44, "Zr": 5.44}, "method": "Learned potentials made this structure. NEP89 quenched the two films, and PET-MAD relaxed them, and then, with every mass set to 25 u, melted the middle of the stack at 5000 K, held it at 3200 K for 4.5 ps, cooled it to 1400 K in 9 ps and then to 100 K, and relaxed it. r²SCAN at 500 eV (PAW, Γ point, dipole correction) then relaxed it for up to 12 steps, towards 0.12 eV/Å. Atoms tagged 0 stayed where the potentials put them, and those tagged 2 moved as one body. The undoped stacks' and crystalline oxides' values were calculated beforehand in the DFT code, with the same PAW files. A threshold shift is the vacuum step of a blank, which is the same stack with a layer of HfO₂, less this stack's. The blank's layer has as many cations as this one. What HSE06 adds to the blank is taken from a blank with eight. No cell was tested for whether bonds still join the silica to the hafnia.", "check_against_measurements": "At this dose the method failed its check. With La, Al and Y, mean shifts from the blank were 0.37 V off, where predicting no shift gives 0.29, though the three came out in the measured order. From the stack with no layer, which wasn't the check's zero, they were 0.20 V off. The measured values were interpolated or scaled from other doses, and the other elements and quantities are unchecked at this one. No measured shift was compared for Nb. No measured shift was compared for Zr.", "limits": "There is no silicon channel, gate metal or fixed charge, and the layer was put at the interface by hand. The potentials have no explicit long-range electrostatics. PET-MAD's energies favour large dipoles more than r²SCAN's do, so it probably exaggerates differences between layers. The slab's free faces can set its gap. The melt's height is fixed by an assumed volume for each oxide, which the added thickness mostly repeats.", "note": "This is one small glass. Its step scatters from glass to glass by 0.6 to 1.2 V, depending on the layer, so only the mean of many is a prediction. A state's shares are as the DFT code divides it among the atoms, and another division would give other shares.", "zero_of_the_shifts": "The blank only adds HfO₂ to HfO₂, which should shift nothing, yet its vacuum step lies 0.41 ± 0.05 V from that of the stack with no layer, for an unknown cause. So the zero of these shifts is unsure by about that much, and those from the blank were mostly more negative than the measured ones. This layer's mean shift is negative from the blank and positive from the stack with no layer, so the calculation doesn't show which way it moves a threshold.", "threshold_shift_of_all_cells_V": {"mean": -0.252, "standard_error": 0.07, "cells": 127, "mean_from_the_stack_with_no_layer": 0.148}, "r2SCAN": {"vacuum_step_hafnia_less_silica_eV": -1.794, "slab_gap_eV": 3.484, "highest_filled_state_shares": {"O": 0.95, "Si": 0.01, "Hf": 0.02, "Nb": 0.01, "Zr": 0.01}, "lowest_empty_state_shares": {"O": 0.3, "Si": 0.0, "Hf": 0.04, "Nb": 0.64, "Zr": 0.01}, "threshold_shift_V": 0.448, "largest_force_left_eV_per_angstrom": 0.116, "dopants": {"Nb": {"effective_coordination_number": 4.31, "oxygen_bond_angstrom": 1.903, "share_of_its_oxygens_on_Si": 0.22, "share_of_its_oxygens_on_Hf": 0.37}, "Zr": {"effective_coordination_number": 5.82, "oxygen_bond_angstrom": 2.116, "share_of_its_oxygens_on_Si": 0.14, "share_of_its_oxygens_on_Hf": 0.48}}, "Si_O_Si_bridges": 43, "oxygens_on_one_Si": 10, "O_O_bonds": 0}, "HSE06_on_that_structure": {"vacuum_step_hafnia_less_silica_eV": -1.948, "slab_gap_eV": 4.597}, "structure_from_the_learned_potentials": {"cell_angstrom": [10.5, 10.5, 31.0], "elements": "O Si Si Si O O O Si O O O O O O O Si O O Si Si O O Si O O Si O O Si O Si O Si O Si O O O Si O O O O O Si Si O O O Si O O O O Si O O Si O O O O O Si O Si O Si Si Si O O O O Hf O O O Hf Hf O Hf O Hf Hf O O Hf O O O O Hf O O O O Hf Hf O O O Hf O O Hf O O O O Hf O Hf Hf O O Hf Hf Hf O O O O O O O O O Hf O O Hf Hf Hf Hf O O O O Hf O O O O O Nb O O O O O O O O O Nb O O O O O O Zr Nb Nb Zr O O Zr O Zr Nb O O Zr O O O Zr Nb O O O", "tags": "000101011001010100111011011100010111100000010000100101010111101011000101121212111112222212121112122222221121222112121211212212111121221211222111111111111111111111111111111111111111111", "positions_angstrom": [[7.743, 0.365, 5.625], [9.655, 6.299, 8.244], [7.18, 1.645, 6.5], [8.806, 7.006, 11.23], [1.966, 5.513, 5.828], [2.598, 3.748, 9.802], [10.245, 7.582, 7.459], [2.77, 9.444, 10.302], [2.122, 0.34, 10.869], [6.762, 8.245, 5.431], [7.498, 1.3, 8.078], [10.36, 9.895, 10.434], [8.402, 5.485, 7.594], [3.691, 9.736, 13.425], [0.429, 5.288, 8.166], [10.147, 9.4, 11.999], [3.124, 0.401, 6.852], [3.268, 7.054, 7.59], [0.602, 7.264, 15.285], [2.315, 3.982, 11.396], [6.157, 9.588, 12.589], [9.973, 4.476, 5.874], [3.562, 6.803, 11.108], [9.814, 6.698, 14.505], [5.882, 6.712, 7.418], [8.368, 6.142, 14.043], [7.551, 7.993, 10.983], [7.188, 10.363, 10.2], [1.796, 0.036, 7.722], [5.55, 1.588, 6.301], [4.544, 6.226, 8.176], [2.408, 7.932, 10.818], [3.195, 3.532, 8.268], [9.244, 6.439, 9.796], [10.048, 2.872, 12.154], [4.196, 2.586, 16.344], [8.438, 3.298, 12.106], [1.057, 1.199, 8.616], [6.973, 10.341, 8.627], [4.412, 6.795, 5.292], [4.245, 4.676, 7.794], [9.366, 8.758, 5.44], [4.045, 2.17, 8.377], [3.116, 2.941, 12.368], [7.913, 9.271, 6.02], [8.308, 4.665, 6.196], [7.144, 5.593, 5.393], [2.264, 9.379, 8.767], [0.739, 3.981, 11.915], [2.872, 6.86, 6.012], [5.365, 10.351, 8.269], [4.482, 6.454, 9.788], [7.734, 9.245, 7.669], [4.313, 9.596, 10.789], [6.051, 6.814, 5.806], [10.356, 1.891, 10.909], [7.751, 3.126, 6.17], [7.376, 9.5, 11.545], [0.69, 9.794, 13.126], [0.454, 8.741, 15.925], [8.767, 4.03, 21.801], [1.903, 3.441, 7.256], [10.059, 7.791, 11.87], [0.908, 4.65, 6.733], [2.839, 5.495, 11.7], [4.651, 9.092, 12.318], [0.64, 10.018, 6.751], [0.274, 8.526, 6.26], [4.538, 0.976, 7.419], [0.704, 0.767, 10.166], [1.712, 7.989, 5.622], [8.663, 9.981, 12.392], [0.814, 9.645, 19.778], [2.217, 5.789, 23.887], [9.953, 2.286, 21.569], [10.19, 2.294, 23.68], [2.187, 3.909, 15.233], [2.218, 9.289, 23.89], [4.82, 2.312, 21.655], [4.489, 5.86, 21.693], [6.109, 0.535, 22.042], [9.884, 5.716, 21.512], [8.444, 0.585, 18.268], [3.684, 9.288, 25.287], [6.348, 0.545, 24.186], [7.463, 2.296, 23.888], [4.936, 5.794, 23.703], [6.348, 7.543, 24.186], [3.522, 4.069, 21.78], [4.979, 0.542, 25.66], [5.796, 5.934, 20.208], [7.794, 4.045, 25.704], [9.99, 9.22, 21.459], [3.08, 5.815, 19.93], [0.827, 4.067, 22.013], [7.461, 9.294, 23.891], [2.965, 9.463, 16.282], [3.684, 2.288, 25.288], [8.94, 2.293, 25.268], [10.233, 7.543, 25.635], [7.792, 0.546, 25.703], [10.189, 5.792, 23.68], [3.682, 5.788, 25.285], [4.935, 9.294, 23.704], [0.84, 7.509, 21.637], [2.166, 0.68, 20.392], [2.536, 7.538, 25.704], [4.107, 5.928, 16.438], [2.536, 4.038, 25.703], [4.979, 7.54, 25.661], [1.104, 0.538, 24.168], [6.086, 4.023, 21.991], [2.19, 7.808, 19.938], [1.104, 4.038, 24.166], [2.798, 0.984, 18.071], [2.535, 0.538, 25.708], [7.347, 3.965, 20.223], [8.94, 5.792, 25.268], [2.103, 3.958, 20.246], [5.198, 4.036, 18.605], [10.234, 4.04, 25.636], [8.791, 7.532, 21.823], [10.231, 0.543, 25.636], [4.979, 4.042, 25.662], [6.064, 7.614, 22.072], [4.936, 2.295, 23.705], [3.39, 9.581, 19.887], [8.818, 0.427, 21.583], [4.763, 9.39, 21.592], [10.429, 3.589, 17.309], [2.218, 2.287, 23.89], [4.117, 9.647, 17.767], [1.103, 7.539, 24.166], [8.939, 9.292, 25.268], [7.429, 0.513, 20.097], [7.462, 5.794, 23.889], [0.409, 5.128, 19.756], [7.748, 3.593, 18.105], [7.794, 7.543, 25.702], [6.348, 4.044, 24.186], [10.189, 9.293, 23.68], [3.531, 7.68, 21.598], [0.84, 0.485, 22.016], [0.879, 2.262, 20.112], [8.647, 2.362, 20.02], [4.446, 2.345, 18.167], [8.05, 4.625, 14.569], [8.313, 6.026, 12.431], [8.755, 9.023, 19.741], [6.062, 2.441, 13.852], [6.467, 6.958, 18.12], [8.258, 2.11, 15.738], [3.503, 2.3, 20.061], [9.878, 2.266, 13.663], [1.99, 7.17, 14.388], [8.882, 2.325, 17.469], [3.59, 7.73, 18.388], [5.41, 0.747, 18.118], [4.294, 4.767, 14.025], [0.539, 7.459, 18.562], [2.499, 3.632, 18.17], [0.207, 0.921, 17.192], [1.711, 2.352, 16.774], [10.414, 5.693, 17.887], [7.902, 2.88, 13.938], [10.085, 9.564, 17.884], [8.881, 6.217, 17.233], [4.517, 7.458, 12.265], [3.951, 2.746, 14.164], [6.148, 9.307, 20.058], [2.1, 9.935, 14.572], [7.071, 7.816, 16.538], [7.235, 7.053, 14.779], [8.488, 8.886, 16.873], [7.304, 7.51, 20.379], [2.362, 1.389, 14.928], [1.057, 6.072, 16.365], [8.398, 5.774, 20.005], [4.651, 5.973, 18.387], [3.001, 5.566, 15.04], [6.143, 2.176, 20.106], [5.666, 8.958, 16.54], [3.558, 0.586, 21.892]]}, "structure_after_r2SCAN": {"cell_angstrom": [10.5, 10.5, 31.0], "elements": "O Si Si Si O O O Si O O O O O O O Si O O Si Si O O Si O O Si O O Si O Si O Si O Si O O O Si O O O O O Si Si O O O Si O O O O Si O O Si O O O O O Si O Si O Si Si Si O O O O Hf O O O Hf Hf O Hf O Hf Hf O O Hf O O O O Hf O O O O Hf Hf O O O Hf O O Hf O O O O Hf O Hf Hf O O Hf Hf Hf O O O O O O O O O Hf O O Hf Hf Hf Hf O O O O Hf O O O O O Nb O O O O O O O O O Nb O O O O O O Zr Nb Nb Zr O O Zr O Zr Nb O O Zr O O O Zr Nb O O O", "tags": "000101011001010100111011011100010111100000010000100101010111101011000101121212111112222212121112122222221121222112121211212212111121221211222111111111111111111111111111111111111111111", "positions_angstrom": [[7.743, 0.365, 5.625], [9.655, 6.299, 8.244], [7.18, 1.645, 6.5], [8.952, 7.062, 11.239], [1.966, 5.513, 5.828], [2.638, 3.825, 9.785], [10.245, 7.582, 7.459], [2.855, 9.444, 10.269], [2.236, 0.347, 10.834], [6.762, 8.245, 5.431], [7.498, 1.3, 8.078], [10.403, 10.003, 10.454], [8.402, 5.485, 7.594], [3.761, 9.858, 13.266], [0.429, 5.288, 8.166], [10.235, 9.502, 12.012], [3.124, 0.401, 6.852], [3.268, 7.054, 7.59], [1.106, 7.236, 15.112], [2.523, 4.024, 11.392], [6.232, 9.696, 12.571], [9.973, 4.476, 5.874], [3.693, 6.847, 11.115], [10.354, 6.596, 14.325], [5.882, 6.712, 7.418], [8.848, 6.135, 13.973], [7.637, 7.995, 11.129], [7.26, 10.33, 10.187], [1.796, 0.036, 7.722], [5.55, 1.588, 6.301], [4.544, 6.226, 8.176], [2.511, 7.945, 10.832], [3.195, 3.532, 8.268], [9.288, 6.51, 9.783], [10.316, 2.942, 12.177], [4.658, 2.54, 16.057], [8.729, 3.39, 12.149], [1.057, 1.199, 8.616], [6.973, 10.341, 8.627], [4.412, 6.795, 5.292], [4.245, 4.676, 7.794], [9.366, 8.758, 5.44], [4.045, 2.17, 8.377], [3.427, 2.96, 12.215], [7.913, 9.271, 6.02], [8.308, 4.665, 6.196], [7.144, 5.593, 5.393], [2.264, 9.379, 8.767], [0.999, 4.047, 12.005], [2.872, 6.86, 6.012], [5.365, 10.351, 8.269], [4.556, 6.486, 9.777], [7.734, 9.245, 7.669], [4.422, 9.578, 10.69], [6.051, 6.814, 5.806], [10.586, 2.014, 10.9], [7.751, 3.126, 6.17], [7.475, 9.54, 11.571], [0.803, 9.93, 13.098], [0.919, 8.738, 15.718], [9.583, 4.23, 21.503], [1.903, 3.441, 7.256], [10.182, 7.9, 11.849], [0.908, 4.65, 6.733], [3.054, 5.524, 11.757], [4.758, 9.16, 12.242], [0.64, 10.018, 6.751], [0.274, 8.526, 6.26], [4.538, 0.976, 7.419], [0.813, 0.813, 10.176], [1.712, 7.989, 5.622], [8.747, 10.056, 12.416], [1.587, 9.765, 19.53], [3.036, 5.934, 23.591], [10.77, 2.45, 21.276], [11.009, 2.439, 23.385], [2.823, 4.083, 15.044], [3.037, 9.435, 23.594], [5.624, 2.462, 21.363], [5.363, 5.975, 21.376], [6.912, 0.704, 21.749], [10.736, 5.907, 21.243], [9.147, 0.743, 18.103], [4.502, 9.433, 24.992], [7.167, 0.69, 23.89], [8.282, 2.442, 23.592], [5.754, 5.94, 23.407], [7.167, 7.688, 23.89], [4.348, 4.213, 21.505], [5.797, 0.687, 25.364], [6.701, 5.922, 19.874], [8.613, 4.19, 25.408], [10.787, 9.377, 21.176], [3.969, 5.933, 19.634], [1.641, 4.199, 21.742], [8.279, 9.44, 23.595], [3.356, 9.672, 16.096], [4.502, 2.433, 24.992], [9.759, 2.439, 24.972], [11.051, 7.689, 25.339], [8.611, 0.691, 25.407], [11.008, 5.938, 23.384], [4.501, 5.934, 24.989], [5.754, 9.439, 23.408], [1.649, 7.661, 21.413], [2.95, 0.809, 20.078], [3.354, 7.683, 25.408], [4.765, 6.096, 16.108], [3.354, 4.184, 25.407], [5.798, 7.685, 25.365], [1.922, 0.684, 23.872], [6.895, 4.179, 21.745], [2.954, 7.907, 19.648], [1.922, 4.184, 23.87], [3.401, 1.106, 17.908], [3.354, 0.683, 25.412], [8.166, 4.19, 19.986], [9.759, 5.938, 24.972], [2.911, 4.117, 19.975], [5.923, 4.174, 18.038], [11.053, 4.185, 25.34], [9.58, 7.683, 21.522], [11.05, 0.688, 25.34], [5.798, 4.187, 25.366], [6.867, 7.696, 21.749], [5.755, 2.44, 23.409], [4.151, 9.671, 19.609], [9.626, 0.597, 21.293], [5.524, 9.512, 21.299], [11.109, 3.72, 17.161], [3.037, 2.432, 23.594], [4.677, 9.795, 17.434], [1.922, 7.685, 23.87], [9.758, 9.438, 24.972], [8.169, 0.678, 19.893], [8.281, 5.939, 23.593], [1.297, 5.354, 19.538], [8.563, 3.998, 17.925], [8.612, 7.688, 25.406], [7.167, 4.189, 23.89], [11.007, 9.438, 23.385], [4.347, 7.788, 21.286], [1.635, 0.646, 21.73], [1.676, 2.42, 19.838], [9.476, 2.559, 19.7], [5.093, 2.5, 17.868], [8.44, 4.693, 14.608], [8.652, 5.967, 12.383], [9.524, 9.155, 19.457], [6.472, 2.416, 13.787], [7.106, 7.293, 17.904], [8.716, 2.248, 15.785], [4.304, 2.453, 19.791], [10.186, 2.27, 13.655], [2.466, 7.209, 14.195], [9.555, 2.536, 17.408], [4.228, 7.849, 18.044], [6.008, 0.878, 17.877], [4.891, 4.793, 13.712], [1.168, 7.609, 18.376], [3.251, 3.753, 17.94], [0.844, 1.004, 16.929], [2.32, 2.478, 16.591], [10.892, 5.909, 17.762], [8.267, 2.926, 13.971], [10.69, 9.676, 17.62], [9.495, 6.677, 16.978], [4.66, 7.521, 12.257], [4.397, 2.806, 13.945], [6.953, 9.464, 19.829], [2.263, 10.138, 14.487], [7.686, 8.118, 16.279], [7.819, 7.224, 14.608], [9.014, 9.297, 16.538], [8.097, 7.66, 20.052], [2.686, 1.578, 14.724], [1.569, 6.132, 16.25], [9.341, 5.98, 19.622], [5.394, 6.121, 18.026], [3.646, 5.692, 14.71], [6.969, 2.407, 19.821], [6.181, 9.143, 16.186], [4.371, 0.721, 21.578]]}, "run_times": ["melt and quench of 2 cells with the learned potential PET-MAD, 64 runs (183 atoms): 2,606 to 5,944 s each on 4 vCPUs (AMD EPYC, Intel Xeon).", "r²SCAN relaxation, 127 runs (183 atoms): 111 to 763 s each on 16 vCPUs (AMD EPYC, Intel Xeon).", "HSE06 single point, 4 runs (183 atoms): 611 to 882 s each on 16 vCPUs (AMD EPYC, Intel Xeon)."]}